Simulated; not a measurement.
{"formula": "Li2Sb4S7", "space_group": "P-1", "property": "relaxed structure and formation energy", "method": {"name": "r²SCAN+rVV10", "program": "dft"}, "notes": ["The values with spin–orbit coupling rest on a further run, with no atom moved. All the others leave it out.", "The hull is built from a list of measured and predicted phases of these elements, in the same method. Most of those were relaxed by a learned potential and then loosely by DFT, which in a few left the potential's cell as it was.", "A label such as Li1 counts that element's sites, in the structure's order.", "The formation energy is relative to bcc Li, rhombohedral Sb and orthorhombic S₈.", "The gap in r²SCAN+rVV10 is typically 20 to 30% too narrow, by our tests."], "values": {"formation_energy_eV_per_atom": -0.573, "energy_above_hull_meV_per_atom": 37, "cohesive_energy_eV_per_atom": 3.34, "band_gap_eV": 1.27, "gap_is_direct": false, "least_direct_gap_eV": 1.49, "density_g_per_cm3": 3.91, "volume_Å3_per_atom": 23.68, "magnetic_order": "none", "formation_energy_with_spin_orbit_eV_per_atom": -0.565, "band_gap_with_spin_orbit_eV": 1.24, "least_direct_gap_with_spin_orbit_eV": 1.46, "dimensions_of_bonding": 3, "is_polar": false, "nearest_neighbours_Å": {"Sb–S": 2.43, "Li–S": 2.5}, "neighbours": {"Li1": "6 S at 2.53 to 2.91 Å [LiS₆ octahedron, uneven bonds, angles 78 to 103°]", "Li2": "5 S (3 at 2.50 to 2.55 and 2 at 2.89 to 3.18 Å) [1 more S at 3.44 Å]", "Sb1": "6 S (3 at 2.49 to 2.53 and 3 at 3.17 to 3.30 Å) [SbS₃ trigonal pyramid]", "Sb2": "5 S at 2.43 to 3.02 Å [1 more S at 3.35 Å]", "Sb3": "6 S at 2.50 to 3.20 Å", "Sb4": "5 S (4 at 2.46 to 2.84 and 1 at 3.26 Å) [1 more S at 3.38 Å]", "S1": "3 Sb (1 at 2.43, 1 at 3.02 and 1 at 3.17 Å) and 2 Li at 2.50 and 2.53 Å", "S2": "2 Sb at 2.53 Å and 2 Li at 2.59 and 2.89 Å", "S3": "4 Sb (2 at 2.49 to 2.67 and 2 at 3.11 to 3.20 Å) and 2 Li at 2.79 and 2.91 Å", "S4": "3 Sb (1 at 2.46, 1 at 2.64 and 1 at 3.30 Å) and 2 Li at 2.50 and 3.18 Å", "S5": "4 Sb (1 at 2.50 and 3 at 2.84 to 2.91 Å) and 1 Li at 2.84 Å", "S6": "3 Sb (1 at 2.50, 1 at 2.51 and 1 at 3.22 Å, the nearest two 97° apart)", "S7": "2 Li at 2.55 and 2.83 Å and 3 Sb (1 at 2.57, 1 at 2.60 and 1 at 3.26 Å)"}, "shortest_distances_of_other_pairs_Å": {"Li–Sb": 3.44, "Sb–Sb": 3.6, "Li–Li": 3.77}, "lowest_mixture_of_other_formulas": [{"formula": "LiSbS2", "space_group": "Pnma", "share_of_atoms": 0.615, "formation_energy_eV_per_atom": -0.792, "structure_is_from": "our own calculations"}, {"formula": "Sb2S3", "space_group": "Pnma", "share_of_atoms": 0.385, "formation_energy_eV_per_atom": -0.319, "structure_is_from": "the Materials Project"}], "energy_above_that_mixture_meV_per_atom": 37}, "structure": {"cell": {"a": 6.968, "b": 8.816, "c": 10.225, "alpha": 86.68, "beta": 86.1, "gamma": 79.65}, "sites": [["Li", "2i", 0.1459, 0.3207, 0.3835], ["Li", "2i", 0.1483, 0.8175, 0.8662], ["Sb", "2i", 0.0212, 0.7366, 0.2445], ["Sb", "2i", 0.2696, 0.8868, 0.5395], ["Sb", "2i", 0.39, 0.4764, 0.6953], ["Sb", "2i", 0.4631, 0.9282, 0.1666], ["S", "2i", 0.0369, 0.0746, 0.3286], ["S", "2i", 0.0487, 0.5265, 0.803], ["S", "2i", 0.1881, 0.6304, 0.4467], ["S", "2i", 0.2421, 0.0408, 0.9718], ["S", "2i", 0.295, 0.1912, 0.6249], ["S", "2i", 0.4545, 0.6572, 0.1064], ["S", "2i", 0.468, 0.7442, 0.7301]], "relaxed_in": "r²SCAN+rVV10", "before_relaxation": {"source": "a guess, made by putting other elements into another crystal's structure, and relaxing or resizing it with learned potentials", "space_group": "P-1", "cell": {"a": 7.081, "b": 9.043, "c": 10.816, "alpha": 83.33, "beta": 85.94, "gamma": 79.07}, "sites": [["Li", "2i", 0.1433, 0.3274, 0.3823], ["Li", "2i", 0.182, 0.8059, 0.8493], ["Sb", "2i", 0.0074, 0.7633, 0.2553], ["Sb", "2i", 0.2641, 0.8751, 0.5398], ["Sb", "2i", 0.3896, 0.4544, 0.6795], ["Sb", "2i", 0.4551, 0.9418, 0.1644], ["S", "2i", 0.0302, 0.0919, 0.3285], ["S", "2i", 0.0587, 0.4941, 0.7832], ["S", "2i", 0.1634, 0.6449, 0.4516], ["S", "2i", 0.2526, 0.0144, 0.9583], ["S", "2i", 0.3089, 0.1644, 0.6325], ["S", "2i", 0.4544, 0.6748, 0.129], ["S", "2i", 0.4672, 0.7142, 0.7123]]}}, "notes_on_the_results": {"notes": ["DFT reaches this structure both by itself and after a learned potential has taken the relaxation's first steps. No distortion of lower symmetry was looked for, except any that an order of spins or orbitals brings, so the crystal may be unstable against one.", "Through its 6 S, Li1 shares edges with 2 Li and 7 Sb, and corners with 1 Li (Li–S–Li 170°) and 6 Sb. Through its 5 S, Li2 shares edges with 2 Li and 4 Sb, and corners with 1 Li (Li–S–Li 170°) and 6 Sb. Through its 5 to 6 S, each Sb shares edges with 1 to 4 Li and 4 to 5 Sb, and corners with 1 to 5 Li and 2 to 4 Sb (Sb–S–Sb 82 to 176°).", "Another structure of this formula, one built by analogy with a form of K₂Sb₄S₇, in space group C2/c, lies 2 meV per atom below the crystal, which counts as a tie, and its volume is about 2% larger.", "No moments survive from a start with parallel spins.", "The band gap is indirect, from a point near k = (0.29, 0.38, 0) to the zone-boundary point k = (0.5, 0, 0.5). The least direct gap lies at the zone-boundary point k = (0.5, 0.5, 0.5). Here k is in the reciprocal axes of the conventional cell."], "on_the_method": {"known_error": "On compounds with a large volume per atom in our tests, it missed measured formation enthalpies by 0.06 eV per atom and volumes by 1.7% on average. Its competing phases and elements may have used any of our builds. Put on one zero, their energies agreed within 0.13 meV per atom in nine of ten, but about one magnetic run in fifty ended in another state."}}, "run_times": {"relaxation_and_ground_state": ["The learned potential PET-MAD, first guess at the structure, which DFT may not use (26 atoms): 17 s on 4 vCPUs (AMD EPYC).", "r²SCAN+rVV10 single point, 3 runs (26 atoms): from 5 s (12 k-points) to 13 s (18 k-points, spin-polarised) on 16 vCPUs (Intel Xeon), summing to 30 s.", "r²SCAN+rVV10 relaxation, 5 runs (26 atoms): from 9 s (12 k-points, 2 steps) to 58 s (18 k-points, 2 steps) on 16 vCPUs (Intel Xeon), summing to 2.5 min.", "r²SCAN+rVV10 single point with band energies, 3 runs (26 atoms, 18 k-points): from 26 s (bands at 45 k-points) to 76 s (bands at 75 k-points) on 16 vCPUs (Intel Xeon), summing to 2.9 min.", "r²SCAN+rVV10+SOC single point with band energies (26 atoms, 12 k-points, bands at 14 k-points): 34 s on 16 vCPUs (Intel Xeon).", "Together these used 1.8 vCPU-hours."]}}